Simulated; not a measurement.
{"property": "core-level binding energies and their shifts (XPS)", "surface": "amorphous InGaZnO₄ with 6.9 OH per nm²", "species": "MeOH (methanol), adsorbed whole. Its O is bonded to 1 Ga of the surface. It donates 1 hydrogen bond.", "structure_from": "r²SCAN+rVV10 in our DFT code relaxed it, after a search with a learned potential. It's the lowest structure found in which the adsorbate stays whole, but the search also met a lower product of a reaction. In that functional it lies at -1.03 eV from the clean slab and the free adsorbate.", "series": ["Core levels after adsorption of water and the alcohols, ROH, on amorphous InGaZnO₄ with 6.9 OH per nm², changing the group R", "Core levels after adsorption of MeOH on hydroxylated amorphous oxides, changing the oxide"], "slab": "The slab was cut from a glass that the learned potential PET-MAD-S 1.6 quenched from the melt, and that r²SCAN+rVV10 relaxed to zero stress. Its lower part is held, and carries three split water molecules. That potential placed the water, and annealed the slab, and r²SCAN+rVV10 then chose among several forms. Here its cell has 56 O, 12 Zn, 12 In, 12 Ga, 18 H and C in all, on 1.16 nm², which makes 0.86 of the added species per nm². This is one patch of 1.2 nm² of one glass, whose sites differ from each other and from other patches'. The clean face is metastable, as a rearranged form of a slab of 105 atoms lies about 0.4 eV lower in r²SCAN+rVV10.", "definition": "A binding energy is the energy that takes one electron out of that atom's core shell, with the other electrons relaxed and the nuclei held, as in the main line of an X-ray photoelectron spectrum (XPS). It counts from the clean face's vacuum level, with the substrate's own lines held where they are on the clean face, as spectra are aligned in practice. A measured spectrum counts from the sample's Fermi level, and so lies several eV lower, so it's the distances between the lines here, the substrate's included, that compare with one. A shift is this line less the other, so that a positive one is a higher binding energy. Its initial-state part is the change in the depth of the shell's Kohn–Sham level without a hole, and its final-state part is the rest, which is negative where the hole is better screened. Satellites, multiplets and vibrations are left out.", "method": "Plane-wave PAW DFT in VASP 6.6.1, in r²SCAN, HSE06 and PBEsol, all on that one structure, with a cutoff of 450 eV, real-space projectors, Gaussian smearing of 0.05 eV, the Γ point, and the Coulomb kernel cut off across the vacuum. The PAW files are O, Zn, In_d, Ga_d, H and C. Each energy is the difference of two self-consistent total energies, with and without the hole (ΔSCF). The hole is spherical and has no spin, and the rest of the core is frozen. The runs have no spin. The electron leaves the slab. Our own classical correction turns the thin slab, with a hole in every cell, into a thick solid with one hole. It treats the hole as a charge in a layered dielectric (after Komsa and Pasquarello, Phys. Rev. Lett. 110, 095505, 2013), whose permittivity is the slab's own answer to a field in r²SCAN. With a hole the bands' fillings are held, with few or no empty bands, so VASP's warnings of too few bands and of their order are expected. The energy is minimised until a step gains under 3 meV, or for at most 16 steps (twice, if those still gain over 30), in PBEsol from the ground state's orbitals, and then in each other functional from the last one's. That aims at the state which grows out of the ground state, though where the hole pulls an empty level down, electrons can drift into it. Charges are Bader's, from critic2, and count the hole's own. They're only a rough guide to a shift, since a hole makes its atom's basin swell, and the border between two atoms of one element moves easily. So a species' gain of Bader electrons overstates what the hole draws from the slab, most of all where its atom is bonded to the surface. A bond here is a distance within about 0.4 Å of the sum of two covalent radii.", "scale": "The calculation gives only differences, so each functional is made to match one measured line of each element, which no shift depends on: O 1s at 539.9 eV in H2O gas (as given by Ozaki et al., 2016); C 1s at 290.84 eV in CH4 gas (as given by Wang and Chong, 2025); Ga 2p3/2 at 1116.4 eV from the Fermi level in gallium (as given by the X-Ray Data Booklet), with HSE06 made to match r²SCAN on GaMe3 gas instead; In 3d5/2 at 443.9 eV from the Fermi level in indium (as given by the X-Ray Data Booklet), with HSE06 made to match r²SCAN on InMe3 gas instead; Zn 2p3/2 at 1021.8 eV from the Fermi level in zinc (as given by the X-Ray Data Booklet), with HSE06 made to match r²SCAN on ZnMe2 gas instead. ", "known_errors": "Our lab check was on OH, water and small molecules on oxides, half of them on TiO₂. r²SCAN missed 14 measured shifts between two lines of one element in one sample by 0.30 eV on average, or 11% of their mean size (HSE06 by 0.31 eV and PBEsol by 0.29 eV), and by 1.1 at most, and had the right sign in 14 of the 14 of 0.2 eV or more. It missed 4 distances between lines of unlike elements by 0.34 eV on average, or 0.16% (HSE06 by 0.26 eV and PBEsol by 0.53 eV), and by 0.5 at most. That met our own marks. It had no case like this one, with such a species on this sort of substrate, so these values' errors may be larger. The scale of Ga, In and Zn is set in a metallic crystal, and carries over to other materials less well. On such scales r²SCAN's binding energies of gases were off from measurements by -0.1 to +0.1 eV for Sn, -1.2 to -0.3 eV for Ti, -1.1 to -0.3 eV for Cr, +0.3 to +0.4 eV for Fe and +0.2 to +0.9 eV for Co (at most 0.3%), and no other element was tested. A distance between such a line and another element's has that error too, and shifts between like compounds should be surer. On the molecules by which we chose the PAW files, r²SCAN's shifts differed on average from those of all-electron PySCF, whose whole core relaxes, by 0.03 eV for O (2%; 8 molecules; 0.05 eV in the final-state part alone), 0.05 eV for C (1%; 10 molecules; 0.03 eV in the final-state part alone), 0.04 eV for Ga (2%; 4 molecules; 0.29 eV in the final-state part alone), 0.04 eV for In (2%; 3 molecules; 0.08 eV in the final-state part alone) and 0.14 eV for Zn (6%; 3 molecules; 0.29 eV in the final-state part alone). In tests on a few insulators and semiconductors, a line moved by 0.03 eV on average and 0.16 at most with the holes twice as far apart, at the same coverage (21 holes, in PBEsol); by 0.03 eV on average and 0.10 at most with a thicker slab (9 holes, in PBEsol); by 0.01 eV on average and 0.08 at most with a finer k-mesh (15 holes, in PBEsol); by 0.03 eV on average and 0.13 at most with a cutoff of 600 eV and exact projectors (9 holes, in r²SCAN). Between our thin slabs of one compound, the distance of the substrate's own lines from each other varies by up to about 0.4 eV (0.7 in SrTiO₃). No shift of a surface species from a free molecule was checked against measurements, and such a one also has the error of the face's vacuum level. The lines are for this coverage, and include the field of the species in the other cells. In three PBEsol tests outside metals, a quarter of the coverage moved a line by 0.14 to 0.37 eV, or 14 to 27% of the species' change to the vacuum level. A line also depends on its structure: bonds 0.02 Å shorter moved one molecule's Hf 4f by 0.22 eV.", "substrate": {"about": "Its own lines are of a hole on one atom near the clean slab's middle, which is only 5 Å under its outermost atoms, moved by their initial-state shifts to the mean of that element's atoms there.", "binding_energy_eV": {"In 3d5/2": {"r²SCAN": 448.97, "HSE06": 449.05, "PBEsol": 448.82}, "Ga 2p3/2": {"r²SCAN": 1121.72, "HSE06": 1121.84, "PBEsol": 1121.49}, "Zn 2p3/2": {"r²SCAN": 1025.85, "HSE06": 1025.97, "PBEsol": 1025.75}, "O 1s": {"r²SCAN": 534.55, "HSE06": 534.54, "PBEsol": 534.64}}, "standard_deviation_of_those_atoms'_levels_in_r²SCAN_eV": {"In": 0.35, "Ga": 0.36, "Zn": 0.21, "O": 0.43}, "electronic_permittivity_in_the_slab's_middle_in_r²SCAN": 4.0, "change_of_the_vacuum_level_from_the_clean_face's_in_r²SCAN_eV": -0.38}, "lines": [{"line": "O 1s", "atom": "O1", "which_is": "O in MeOH, bonded to H and C, and to Ga of the surface", "atoms_like_it_with_itself": 1, "bond_lengths_ang": {"H": [0.99], "C": [1.43], "surface Ga": [2.14]}, "hydrogen_bonds": ["donated to O, 1.63 Å from the H"], "height_over_the_clean_face's_outermost_heavy_atom_ang": -0.2, "binding_energy_eV": {"r²SCAN": 538.23, "HSE06": 538.26, "PBEsol": 538.17}, "shifts": [{"from": "the substrate's own line", "eV": {"r²SCAN": 3.68, "HSE06": 3.73, "PBEsol": 3.52}, "initial-state_part_in_r²SCAN_eV": 1.9, "final-state_part_in_r²SCAN_eV": 1.78}, {"from": "free MeOH's O bonded to H and C", "eV": {"r²SCAN": -0.88, "HSE06": -0.84, "PBEsol": -1.01}, "initial-state_part_in_r²SCAN_eV": 1.16, "final-state_part_in_r²SCAN_eV": -2.04}], "in_r²SCAN": {"bader_charge_without_and_with_the_hole_e": [-1.27, null], "species'_gain_of_bader_electrons_with_the_hole": 0.19, "correction_for_the_hole's_images_already_included_eV": 2.82}}, {"line": "C 1s", "atom": "C2", "which_is": "C in MeOH, bonded to 3 H and O", "atoms_like_it_with_itself": 1, "bond_lengths_ang": {"H": [1.09, 1.09, 1.09], "O": [1.43]}, "height_over_the_clean_face's_outermost_heavy_atom_ang": 0.4, "binding_energy_eV": {"r²SCAN": 291.74, "HSE06": 291.82, "PBEsol": 291.56}, "shifts": [{"from": "free MeOH's C bonded to 3 H and O", "eV": {"r²SCAN": -0.76, "HSE06": -0.7, "PBEsol": -0.92}, "initial-state_part_in_r²SCAN_eV": 0.73, "final-state_part_in_r²SCAN_eV": -1.49}], "in_r²SCAN": {"bader_charge_without_and_with_the_hole_e": [0.41, -0.6], "species'_gain_of_bader_electrons_with_the_hole": 0.14, "correction_for_the_hole's_images_already_included_eV": 2.89}}, {"line": "Ga 2p3/2", "atom": "Ga3", "which_is": "surface Ga bonded to 4 O, and to O of the species", "atoms_like_it_with_itself": 1, "bond_lengths_ang": {"O": [1.86, 1.89, 1.91, 1.96], "species O": [2.14]}, "height_over_the_clean_face's_outermost_heavy_atom_ang": -2.3, "binding_energy_eV": {"r²SCAN": 1122.27, "HSE06": 1122.43, "PBEsol": 1122.03}, "shifts": [{"from": "the substrate's own line", "eV": {"r²SCAN": 0.55, "HSE06": 0.59, "PBEsol": 0.54}, "initial-state_part_in_r²SCAN_eV": 0.29, "final-state_part_in_r²SCAN_eV": 0.26}], "in_r²SCAN": {"bader_charge_without_and_with_the_hole_e": [1.94, 2.32], "correction_for_the_hole's_images_already_included_eV": 2.55}}], "agreement_of_the_functionals": {"shifts_whose_sign_they_agree_on": 4, "shifts_whose_sign_they_disagree_on": 0, "their_mean_span": "0.16 eV, or 11% of the shifts' mean size"}, "clean_face's_top_atoms'_binding_energies_in_r²SCAN_eV": ["O bonded to H, Ga and In, 2.7 Å deep: 535.99", "O bonded to H, Ga and In, 0.3 Å deep: 537.20", "Ga bonded to 4 O, 2.0 Å deep: 1121.90", "Ga bonded to 4 O, 2.5 Å deep: 1122.23", "O bonded to H and Ga, 0.0 Å deep: 536.09", "O bonded to H and Ga, 0.4 Å deep: 536.46", "O bonded to H and 2 Zn, 1.8 Å deep: 536.45", "O bonded to H, In and Zn, 0.5 Å deep: 535.83", "Ga bonded to 5 O, 1.8 Å deep: 1122.26"], "structure": {"about": "In Å, with z along the outward normal. The atoms with lines are numbered, and the rest of the species and the slab's nearest atoms follow.", "cell_ang": [[10.829, 0.0, 0.0], [0.318, 10.751, 0.0], [0.0, 0.0, 23.0]], "atoms": ["O1 0.00 0.00 0.00", "C2 -0.69 -1.10 0.60", "Ga3 0.37 0.00 -2.11", "H -0.92 -0.86 1.64", "H -1.60 -1.33 0.05", "H -0.02 -1.96 0.58", "H -0.49 0.84 0.20", "O -0.78 2.44 0.28", "O 1.12 1.69 -1.92", "O -1.47 -0.38 -2.33", "O 1.79 -1.24 -1.83", "O 0.81 -0.10 -4.01", "H 1.02 -4.10 0.76", "H -1.50 3.06 0.43", "Ga 0.51 3.06 -0.83", "O 1.69 -4.00 0.08", "Zn 1.24 -3.05 -1.60", "H -2.68 -3.88 -0.01", "Ga 0.62 1.57 -4.82", "In 2.69 -1.17 -3.88", "O -0.57 -3.27 -2.25", "In -1.45 -2.04 -3.73", "O -4.46 -0.18 -1.04", "O -0.88 2.36 -4.09", "Ga -3.34 -0.13 -2.56", "Ga 3.02 2.02 -1.60", "H 3.20 0.97 0.65", "H -4.47 0.65 -0.55", "O 3.78 0.72 -2.81", "O -2.53 -4.77 -0.32"]}, "run_times": ["the ground state of a slab in VASP, in PBEsol and then r²SCAN and then HSE06, with its answer to a field (111 atoms): 1,796 s on 16 vCPUs (AMD EPYC).", "a core hole of a slab in VASP, in PBEsol and then r²SCAN and then HSE06, 3 runs (111 atoms): 860 to 1,071 s each on 16 vCPUs (AMD EPYC)."]}